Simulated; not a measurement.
{"material": "amorphous Si₆₁La₃₀B₉ oxide", "family": "silicate glasses and oxynitrides", "design": {"base": "Si", "second": "La", "second_percent": 30, "third": "B", "third_percent": 9, "fourth": null, "fourth_percent": 0, "nitrogen": 0}, "nominal_atomic_percent": {"B": 3.21, "La": 10.7, "O": 64.35, "Si": 21.75}, "method": "One cell of this glass, which learned potentials quenched from the melt and DFT then relaxed. One cell's values scatter about the glass's. Springs kept the hot anions from pairing. So fast a quench leaves more disorder than a real glass has, and the composition may really crystallise or unmix. VASP then calculated the cells in r²SCAN+rVV10 at one k-point, without spin. A cell counts as relaxed if no force is over 0.15 eV/Å. A learned potential proposes how the ions follow a strain or a field, and directions in which it slides are pinned. That can leave one cell's modulus a fifth too high. The moduli are Voigt's averages, an upper bound. Neighbours are counted within 1.32 times the cation's usual distance to its three nearest anions, and their means are over the cations. The mean bond length averages each kind of bond's median. The formation energy is from the elements' crystals and molecules, whose runs had their own cutoff and k-meshes, with no correction. The electrons' responses are plain r²SCAN's. The spectrum is of independent electrons on a finer mesh, with the empty bands raised by HSE06's shift. Tauc's line is fitted where α is 30,000 to 200,000 per cm, and no gap is given where it ends well below the cells' lowest transitions. The index is at 633 nm, from ε∞ in a finite field, with that spectrum's dispersion.", "check_against_measurements": {"summary": "Against measurements on dense films and bulk glasses of oxides and oxynitrides, this method's mean error, and its root-mean-square error in a change, were: density 1% low and 5% (45 cases); Young's modulus 18% low and 21% (29 cases); index 1% high and 3% (34 cases); dielectric constant κ 3% low and 37% (76 cases); Tauc gap 13% low and 23% (31 cases, and 1 with no value). Over amorphous materials of all sorts, they were 1% high and 2% for 50 bond lengths, and 1% high and 13% for 53 coordination numbers. No formation energy or thermal conductivity was compared.", "properties": {"density": {"bar": "met", "least_change_taken_as_resolved": "12%"}, "Young's modulus": {"bar": "missed, with an error in a change of 21% (23% among films), against a bar of 11% and 64% for predicting no change", "least_change_taken_as_resolved": "26%"}, "refractive index": {"bar": "missed, with an error in a change of 4.1% among films, against a bar of 3.5% and 19% for predicting no change", "least_change_taken_as_resolved": "7%"}, "dielectric constant κ": {"bar": "missed, with an error in a change of 37% (45% among films), against a bar of 15% and 90% for predicting no change", "least_change_taken_as_resolved": "57%"}, "Tauc gap": {"bar": "missed, with an error in a change of 23%, against a bar of 9% and 39% for predicting no change", "least_change_taken_as_resolved": "26%"}, "mean bond length": {"bar": "missed, with an error in a change of 2.7% among films, against a bar of 2% and 22% for predicting no change", "least_change_taken_as_resolved": "4%"}, "mean coordination number": {"bar": "missed, with an error in a change of 13% (15% among films), against a bar of 10% and 69% for predicting no change", "least_change_taken_as_resolved": "17%"}}}, "known_limit": "In the comparison with measurements, five of nine films with much La or Zr had a calculated κ of 1.6 to 1.8 times the measured one, though two of LaLuO₃ had a third too little. So a rise in κ that comes from adding either may not be real.", "atoms_in_the_cell": {"B": 3, "La": 11, "O": 65, "Si": 22}, "density_g_per_cm3": 3.531, "youngs_modulus_gpa": 55.596, "mean_coordination": 4.667, "mean_bond_length_angstrom": 1.968, "formation_energy_ev_per_atom": -3.181, "static_dielectric_constant": 8.837, "refractive_index": 1.651, "tauc_gap_ev": 6.413, "bulk_modulus_gpa": 44.057, "shear_modulus_gpa": 21.554, "electronic_dielectric_constant": 2.683, "hse06_gap_between_levels_at_gamma_ev": 5.927, "failures": [], "structure_from_the_learned_potential": {"cubic_cell_side_angstrom": 11.502, "positions_angstrom": {"B": [[5.192, 8.197, 7.062], [0.902, 8.592, 9.334], [10.319, 9.212, 5.814]], "La": [[2.313, 2.123, 6.741], [11.153, 4.485, 11.067], [1.771, 9.39, 6.055], [3.829, 4.494, 0.611], [3.279, 0.533, 2.63], [9.568, 9.809, 8.532], [8.339, 7.055, 5.675], [8.099, 5.978, 1.707], [4.949, 9.314, 4.204], [5.264, 8.708, 0.594], [0.258, 5.997, 6.98]], "O": [[2.943, 6.665, 8.876], [9.953, 4.371, 1.572], [2.16, 6.972, 5.626], [4.565, 7.559, 2.75], [3.769, 6.933, 11.403], [9.128, 3.014, 8.2], [1.059, 0.508, 2.446], [2.829, 4.269, 2.53], [8.035, 2.683, 1.607], [4.075, 8.673, 6.522], [3.149, 10.325, 9.52], [4.312, 5.596, 4.456], [1.422, 0.755, 10.206], [7.652, 9.803, 3.637], [6.487, 11.12, 5.525], [0.513, 2.581, 0.436], [10.964, 10.43, 6.043], [3.495, 1.968, 0.56], [7.778, 10.998, 7.909], [9.628, 9.84, 1.832], [3.045, 10.444, 4.495], [5.714, 5.32, 2.017], [6.47, 3.037, 8.178], [4.676, 10.28, 2.099], [9.115, 7.57, 3.265], [7.798, 3.984, 6.16], [6.656, 6.661, 4.091], [0.222, 0.941, 4.867], [9.99, 5.187, 5.713], [0.675, 3.048, 3.391], [11.052, 8.072, 5.672], [8.886, 6.029, 10.872], [5.139, 11.026, 7.847], [4.8, 4.852, 9.182], [8.108, 0.153, 0.842], [10.696, 0.217, 0.16], [6.398, 8.888, 6.853], [1.843, 11.495, 7.615], [5.504, 9.281, 9.874], [5.046, 0.294, 10.437], [7.441, 8.275, 1.47], [10.544, 5.468, 8.968], [9.048, 0.215, 5.041], [7.178, 0.827, 3.303], [9.114, 9.849, 10.706], [1.964, 4.485, 5.091], [0.585, 9.96, 9.452], [1.386, 7.963, 10.457], [10.146, 1.756, 2.762], [5.828, 1.389, 1.207], [10.758, 2.128, 9.814], [2.996, 2.248, 4.374], [5.373, 2.888, 10.571], [8.977, 9.17, 6.025], [1.835, 5.349, 10.924], [0.381, 3.196, 7.654], [9.953, 2.433, 5.679], [10.533, 0.864, 7.479], [5.332, 6.946, 7.64], [3.549, 5.106, 6.907], [7.889, 5.272, 8.474], [3.874, 2.482, 8.324], [8.799, 3.886, 3.767], [9.05, 7.523, 8.391], [0.665, 8.051, 8.142]], "Si": [[8.517, 8.883, 2.543], [9.426, 10.745, 0.469], [2.173, 3.514, 3.759], [9.22, 3.799, 5.342], [5.096, 3.242, 8.984], [10.602, 2.355, 8.19], [10.392, 0.705, 5.815], [9.069, 6.156, 9.255], [6.516, 10.554, 7.1], [4.181, 5.936, 8.157], [9.376, 3.138, 2.428], [7.334, 1.224, 1.734], [7.686, 11.254, 4.403], [1.764, 11.077, 9.171], [7.814, 3.818, 7.784], [0.135, 1.359, 11.008], [3.055, 5.677, 5.439], [4.881, 1.555, 11.398], [0.174, 1.498, 3.299], [2.488, 6.762, 10.453], [5.298, 6.235, 3.312], [4.758, 10.583, 9.381]]}}, "structure_relaxed_by_dft": {"cubic_cell_side_angstrom": 11.481, "positions_angstrom": {"B": [[5.219, 8.196, 7.061], [0.895, 8.563, 9.321], [10.296, 9.173, 5.803]], "La": [[2.29, 2.11, 6.695], [11.175, 4.498, 11.05], [1.786, 9.361, 6.028], [3.839, 4.488, 0.637], [3.264, 0.494, 2.651], [9.544, 9.782, 8.515], [8.26, 7.027, 5.758], [8.112, 5.96, 1.667], [5.005, 9.272, 4.215], [5.247, 8.701, 0.59], [0.24, 5.976, 6.934]], "O": [[3.006, 6.727, 8.845], [9.956, 4.374, 1.576], [2.161, 6.97, 5.598], [4.49, 7.556, 2.742], [3.784, 6.921, 11.388], [9.087, 2.972, 8.194], [1.043, 0.517, 2.441], [2.742, 4.331, 2.507], [8.036, 2.688, 1.553], [4.086, 8.644, 6.527], [3.134, 10.275, 9.471], [4.285, 5.538, 4.422], [1.44, 0.753, 10.192], [7.633, 9.789, 3.63], [6.483, 11.145, 5.505], [0.521, 2.596, 0.437], [10.946, 10.392, 6.045], [3.484, 1.961, 0.617], [7.791, 11.033, 7.882], [9.623, 9.811, 1.858], [3.083, 10.438, 4.509], [5.755, 5.351, 2.064], [6.429, 2.988, 8.171], [4.729, 10.266, 2.13], [9.065, 7.517, 3.252], [7.741, 3.938, 6.142], [6.52, 6.818, 4.213], [0.228, 0.939, 4.873], [9.919, 5.165, 5.719], [0.624, 3.059, 3.417], [11.024, 8.03, 5.66], [8.854, 6.03, 10.841], [5.138, 11.039, 7.831], [4.808, 4.853, 9.167], [8.123, 0.14, 0.815], [10.714, 0.206, 0.177], [6.408, 8.917, 6.835], [1.824, 11.469, 7.588], [5.503, 9.259, 9.829], [4.983, 0.284, 10.423], [7.417, 8.268, 1.458], [10.511, 5.429, 8.945], [9.058, 0.179, 5.014], [7.208, 0.849, 3.274], [9.173, 9.79, 10.699], [1.944, 4.478, 5.105], [0.575, 9.936, 9.431], [1.391, 7.935, 10.445], [10.111, 1.739, 2.749], [5.84, 1.376, 1.179], [10.748, 2.119, 9.801], [2.976, 2.272, 4.32], [5.325, 2.884, 10.56], [8.95, 9.139, 6.007], [1.891, 5.314, 10.833], [0.364, 3.192, 7.618], [9.907, 2.404, 5.672], [10.518, 0.848, 7.479], [5.401, 6.941, 7.625], [3.575, 5.124, 6.89], [7.848, 5.23, 8.455], [3.814, 2.49, 8.324], [8.761, 3.866, 3.748], [9.014, 7.478, 8.334], [0.655, 8.013, 8.132]], "Si": [[8.493, 8.854, 2.548], [9.448, 10.706, 0.481], [2.13, 3.541, 3.739], [9.17, 3.769, 5.328], [5.054, 3.234, 8.97], [10.576, 2.345, 8.182], [10.378, 0.68, 5.819], [9.036, 6.118, 9.218], [6.521, 10.585, 7.08], [4.222, 5.95, 8.133], [9.36, 3.131, 2.41], [7.346, 1.221, 1.697], [7.683, 11.251, 4.379], [1.753, 11.053, 9.147], [7.772, 3.77, 7.768], [0.152, 1.359, 10.997], [3.052, 5.666, 5.426], [4.85, 1.544, 11.389], [0.157, 1.497, 3.303], [2.519, 6.755, 10.412], [5.267, 6.267, 3.333], [4.74, 10.559, 9.349]]}}, "run_times": ["melt and quench on the learned potential PET-MAD-S 1.6 (with VASP's single points, to correct its pressure), 6 runs (101 atoms): 3,577 to 8,761 s each on 4 vCPUs (AMD EPYC, Intel Xeon).", "r²SCAN+rVV10 relaxation in VASP, 6 runs (101 atoms): 383 to 1,418 s each on 16 vCPUs (AMD EPYC, Intel Xeon).", "r²SCAN response to a field in VASP, 4 runs (101 atoms): 1,024 to 3,179 s each on 16 vCPUs (AMD EPYC, Intel Xeon).", "r²SCAN+rVV10 force constants in VASP, 4 runs (101 atoms): 665 to 795 s each on 16 vCPUs (AMD EPYC, Intel Xeon).", "r²SCAN+rVV10 elastic constants in VASP, 6 runs (101 atoms): 1,046 to 1,661 s each on 16 vCPUs (AMD EPYC).", "HSE06 levels in VASP, 4 runs (101 atoms): 204 to 375 s each on 16 vCPUs (AMD EPYC, Intel Xeon).", "r²SCAN optical spectrum in VASP, 4 runs (101 atoms): 511 to 825 s each on 16 vCPUs (Intel Xeon).", "r²SCAN response to a field in VASP (again, by damped steps, as the Born charges had missed their sum rule) (101 atoms): 3,005 s on 16 vCPUs (AMD EPYC)."]}